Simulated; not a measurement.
{"formula": "Y2Mn2Ga2C", "space_group": "C2/m", "property": "magnetic moments under pressure", "method": {"name": "r²SCAN, from cells of slightly less and more volume with the shape and atoms relaxed, at 0 K", "program": "dft", "known_error": "In our tests of r²SCAN on three strongly magnetic metals, the net moment's fall with pressure was within 12% of the measured one in two of them, but three times too small in YFe₂, and in 29 crystals whose d ln m/d ln V was 1 or more, another meta-GGA found no magnetic order in half, and typically differed by a factor of two in the rest."}, "notes": ["The remaining notes are on the crystal's structure and ground state.", "r²SCAN can give a metal moments that are too large, or that the real one lacks, and can choose the wrong order."], "structure": {"cell": {"a": 11.254, "b": 3.629, "c": 7.428, "beta": 125.57}, "sites": [["Y", "4i", 0.4326, 0, 0.7236], ["Mn", "4i", 0.1951, 0, 0.0675], ["Ga", "4i", 0.1355, 0, 0.659], ["C", "2a", 0, 0, 0]], "relaxed_in": "r²SCAN", "starting_structure": "a calculated one from the Alexandria database"}, "values": {"log_moment_slope_with_log_volume": 0.9, "hydrostatic_bulk_modulus_GPa": 84.4}, "ground_state": {"method": "r²SCAN", "program": "dft", "energy_above_hull_meV_per_atom": 0, "magnetic_order": "antiferromagnetic"}, "notes_on_the_results": {"notes": ["With 2% less and more volume (steps of 0.02 in ln V), and the shape and atoms relaxed, in the same magnetic order, the pressure changes by +1.76 and −1.61 GPa, which is a bulk modulus of 84.4 GPa. Each 1% of volume changes a by 0.37%, b by 0.29% and c by 0.37%, and the angles too.", "The integral of the spin density's size, which is 1.14 μB per atom, changes by −1.85% when squeezed and by +1.75% when stretched, so d ln m/d ln V is 0.90."]}, "run_times": {"this_property": ["r²SCAN relaxation in a fixed cell, 7 runs (7 atoms, 756 k-points, spin-polarised): from 32 s (1 step) to 73 s (4 steps) on 16 vCPUs (AMD EPYC), summing to 6.2 min."]}}